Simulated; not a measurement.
{"formula": "LiCrGe2O6", "space_group": "P2_1/c", "property": "relaxed structure and ground state", "method": {"name": "BEEF-vdW", "program": "VASP 6.6.1", "in_general": "The crystal is relaxed with density functional theory in VASP, a plane-wave PAW code, using BEEF-vdW, a nonlocal van der Waals functional that was trained on molecules, solids and surfaces, with spin. DFT starts from a learned potential's guess (PET-MAD or PET-OMat) where that lies near the starting structure, and from the starting structure too where the guess goes far. A few collinear magnetic orders are tried wherever a moment survives, and the relaxation keeps the starting symmetry unless such an order lowers it. All this is at 0 K, for perfectly ordered crystals, without zero-point energy, spin–orbit coupling or a Hubbard U. VASP gives the energies, forces and stresses, and our own optimiser moves the atoms and the cell, with the stress corrected for the finite cutoff."}, "values": {"volume_Å3_per_atom": 11.32, "density_g_per_cm3": 4.4, "formation_energy_eV_per_atom": -1.823, "band_gap_eV": 2.07, "least_direct_gap_eV": 2.07, "magnetic_order": "antiferromagnetic", "net_spin_moment_μB_per_formula_unit": 0.0, "largest_atomic_spin_moment_μB": 2.38}, "structure": {"cell": {"a": 9.692, "b": 8.844, "c": 5.42, "beta": 102.9}, "sites": [["Li", "4e", 0.2453, 0.0084, 0.4629], ["Cr", "4e", 0.2489, 0.6579, 0.4607], ["Ge", "4e", 0.0534, 0.1584, 0.8254], ["Ge", "4e", 0.4527, 0.156, 0.2258], ["O", "4e", 0.111, 0.186, 0.1601], ["O", "4e", 0.1348, 0.5041, 0.2436], ["O", "4e", 0.1371, 0.6666, 0.7422], ["O", "4e", 0.3579, 0.6659, 0.184], ["O", "4e", 0.3819, 0.206, 0.4931], ["O", "4e", 0.3848, 0.5259, 0.6713]], "relaxed_in": "BEEF-vdW", "starting_structure": "a measured one from the Crystallography Open Database", "before_relaxation": {"space_group": "P2_1/c", "cell": {"a": 9.52, "b": 8.719, "c": 5.341, "beta": 103.15}, "sites": [["Li", "4e", 0.2429, 0.0141, 0.4639], ["Cr", "4e", 0.2487, 0.6599, 0.4614], ["Ge", "4e", 0.0542, 0.1584, 0.8246], ["Ge", "4e", 0.4532, 0.1556, 0.2266], ["O", "4e", 0.1129, 0.1891, 0.1577], ["O", "4e", 0.1308, 0.5072, 0.2447], ["O", "4e", 0.1359, 0.6679, 0.7409], ["O", "4e", 0.3573, 0.6675, 0.1841], ["O", "4e", 0.3824, 0.2094, 0.4903], ["O", "4e", 0.3858, 0.5259, 0.6688]]}}, "measured": ["Measured at 295 K: a = 9.520 Å, b = 8.719 Å, c = 5.341 Å and β = 103.15° (Redhammer et al., Acta Crystallographica C, 2008; COD 2016855). The relaxed volume is 4.9% larger. In the measured cell, the relaxed fractional coordinates put every atom within 0.06 Å of its measured place."], "notes_on_the_results": {"notes": ["Relaxed LiCrGe₂O₆: space group P2_1/c, 40 atoms in the primitive cell, 11.32 Å³ per atom, 4.40 g/cm³", "Neighbours: Li has 6 O at 2.05 to 2.43 Å [LiO₆ octahedron, uneven bonds, angles 74 to 113°]. Cr has 6 O at 1.93 to 2.11 Å [CrO₆ octahedron, angles 80 to 99°]. Ge1 and Ge2 have 4 O at 1.74 to 1.80 Å [GeO₄ tetrahedron, angles 100 to 119°]. O1 and O5 have 2 Ge at 1.78 to 1.80 Å (123 to 126° apart) and 1 Li at 2.18 to 2.43 Å. O2 has 1 Ge at 1.74 Å, 1 Cr at 1.97 Å and 1 Li at 2.05 Å. O3 and O4 have 1 Ge at 1.79 to 1.80 Å, 2 Cr at 2.02 to 2.11 Å and 1 Li at 2.09 to 2.10 Å. O6 has 1 Ge at 1.74 Å, 1 Cr at 1.93 Å (Ge–O–Cr 147°) and 1 Li at 2.32 Å. The shortest Li–Ge distance is 2.92 Å, Li–Cr 3.07 Å, Ge–Ge 3.16 Å, Cr–Cr 3.16 Å and Cr–Ge 3.27 Å.", "Formation energy: −1.823 eV per atom, from bcc Li (space group Im-3m), antiferromagnetic bcc Cr (space group Im-3m), Ge (space group Fd-3m) and O₂ molecules.", "Magnetism: antiferromagnetic, with no net moment. Spins are opposed in all of the Cr–Cr pairs at 3.16 Å. The spins form alternating (1 0 −1) layers, 2.6 Å apart. The moments within atomic spheres, whose radii are about 0.4 of each atom's shortest bond and so grow with it, are Cr ±2.38 μB.", "This is the lowest state found from 14 collinear starts. On the structure relaxed from parallel spins, rougher runs with fewer k-points give the states these energies in meV per Cr, by the share of Cr–Cr pairs that are opposed: parallel, 0; none at 3.17 Å, all at 5.54 Å and all at 5.66 Å, +0.1; this order (all at 3.17 Å, all at 5.54 Å and all at 5.66 Å), +0.1; half at 3.17 Å, half at 5.54 Å and half at 5.66 Å, +0.4. With each relaxed and with the full k-points, this state lies 0.9 meV per Cr below parallel spins. The list leaves out further states, from +0.7 up.", "Band gap (BEEF-vdW): 2.07 eV, direct, at a point near k = (0.43, 0.02, −0.39). The valence bands are as high at the zone-boundary point k = (0.5, 0, −0.5), to within 0.01 eV. Here k is in the reciprocal axes of the conventional cell."]}, "run_times": {"this_calculation": ["VASP, BEEF-vdW single point, 19 runs: from 1.9 min (40 atoms, 12 k-points, light settings) to 18 min (40 atoms, 54 k-points, spin-polarised) on 32 vCPUs, summing to 3.0 h.", "The learned potential PET-OMat, finite-difference Hessian to precondition DFT's relaxation, 2 runs (40 atoms): 15 to 16 s each on 4 vCPUs.", "VASP, BEEF-vdW relaxation, 2 runs (40 atoms, 12 k-points, spin-polarised): 16 min (3 steps) and 18 min (4 steps) on 32 vCPUs (AMD EPYC).", "VASP, BEEF-vdW single point with band energies (40 atoms, 54 k-points, bands at 175 k-points, spin-polarised): 68 min on 32 vCPUs (Intel Xeon).", "Together these used 149 vCPU-hours."]}}